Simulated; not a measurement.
{"formula": "Sr2AuSi2", "space_group": "C2/m", "property": "Mössbauer parameters", "of": {"nucleus": "197Au"}, "method": {"name": "r²SCAN", "program": "dft", "known_error": "Those of linear gold(I) were 11 to 38% too small, and those of square-planar gold(III) up to 1.9 mm/s off, most of all where the measured one is near zero."}, "notes": ["Spin–orbit coupling is left out, which can move the gradients at and beside Au. In our tests it moved some heavy elements' by next to nothing, and Bi's in Bi₂Se₃ by over half.", "The line was fitted to shifts from −1.47 to +2.45 mm/s, so one outside that range may be further off."], "values": {"sites": {"Au": {"isomer_shift_mm_per_s": null, "quadrupole_splitting_mm_per_s": 5.14, "Vzz_1e21_V_per_m2": 48.5, "asymmetry": 0.04, "Vzz_axis": "at 90° to its shortest bond (to Si)"}}}, "structure": {"cell": {"a": 11.566, "b": 4.448, "c": 11.155, "beta": 116.22}, "sites": [["Sr", "4i", 0.1043, 0, 0.4013], ["Sr", "4i", 0.2828, 0, 0.8475], ["Au", "4i", 0.444, 0, 0.1828], ["Si", "4i", 0.0336, 0, 0.9157], ["Si", "4i", 0.401, 0, 0.3957]], "relaxed_in": "r²SCAN", "starting_structure": "a calculated one from the Alexandria database"}, "ground_state": {"method": "r²SCAN", "program": "dft", "energy_above_hull_meV_per_atom": 49, "magnetic_order": "none"}, "notes_on_the_results": {"notes": ["The parameters are for atoms at rest. Velocities are for the γ ray of 77.3 keV. The splitting has the sign of eQVzz, for the ground level's tabulated quadrupole moment Q of +547 mb (Stone, IAEA, INDC(NDS)-0833, 2021).", "At Au the isomer shift comes out as +4.43 mm/s.", "By Löwdin's projections in the DFT code, Au's d orbitals hold 9.58 electrons, and dxy + dx²−y² − (dxz + dyz)/2 − dz² is −0.05, with z along the axis of Vzz. These counts move charge from anions to cations, so they compare only between sites with like neighbours, and to about 0.03 electron. A positive imbalance makes Vzz more positive, but uneven p orbitals, which aren't counted, often outweigh it.", "The isomer shift is against a source in Pt, from the density at the nucleus by a straight line that is fitted to the measured shifts of 12 sites. It misses those by nearly a fifth of their range, so the shift isn't given as a value."]}, "run_times": {"this_property": ["r²SCAN single point with electric field gradients (10 atoms, 1,512 k-points): 25 s on 16 vCPUs (Intel Xeon).", "r²SCAN single point with electric field gradients on a coarser k-mesh as a check (10 atoms, 864 k-points): 2.9 min on 4 vCPUs (Intel Xeon).", "r²SCAN single point (10 atoms, 400 k-points): 19 s on 16 vCPUs (Intel Xeon).", "Together these used 23 vCPU-minutes."]}}